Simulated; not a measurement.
{"formula": "Cs3As", "space_group": "P6_3cm", "property": "spontaneous polarisation and its reversal", "method": {"name": "r²SCAN+rVV10, by the Berry phase along a path from a relaxed non-polar structure, at 0 K", "program": "The DFT code, with our own scripts for that structure, the path, the branch and the barrier", "known_error": "In our tests on 22 ferroelectric phases, the polarisation at 0 K was typically 28% from the one measured at finite temperature and usually too high, by half or more in all five with barriers under 5 meV per atom. At worst it was 6.6 times the measured one in SrBi₂Ta₂O₉ and 3.5 times in Sn₂P₂S₆, or 1.9 and 2.3 times other published values, which we took up only after seeing those misses. No measurement tests the barrier or the field."}, "notes": ["The polarisation is the change from the reference, a non-polar structure halfway to the reversed crystal, on the one branch that the Berry phase follows over 6 points of a path from there to the crystal, which are interpolated and not relaxed. It is the charge that this route carries, and one that moves other atoms, or turns whole molecules, can give another size or the opposite sign.", "The reference was relaxed with its symmetry held, and is given with its own axes, origin and order of sites.", "The shifts of the crystal's sites run from the reference to the crystal, and are measured from the mean of the As atoms.", "The reference is the top of the path. Another route could be easier.", "The ideal field comes from the path's steepest slope of the energy against the polarisation, with the whole crystal turning over at once. Real crystals switch at far lower fields, by moving the walls between domains, if they don't break down first.", "Of six far references that were found, DFT was given only the one that a learned potential, PET-OMat, chose after relaxing each itself. No value here is the potential's.", "References were sought only in the crystal's primitive cell. An antipolar order that needs a larger cell wasn't tried, and could lie far lower, even below the crystal."], "caution": "Some of these results are doubtful; see the notes after them.", "structure": {"cell": {"a": 10.652, "c": 11.097}, "sites": [["Cs", "2a", 0, 0, 0], ["Cs", "4b", "1/3", "2/3", 0.1554], ["Cs", "6c", 0.29, 0, 0.2556], ["Cs", "6c", 0.3705, 0, 0.926], ["As", "6c", 0.3271, 0, 0.5894]], "relaxed_in": "r²SCAN+rVV10", "starting_structure": "a measured one from the Crystallography Open Database"}, "values": {"spontaneous_polarisation_μC_per_cm2": 1.7, "switching_barrier_upper_bound_meV_per_atom": 0.7, "polar_well_depth_upper_bound_meV_per_atom": 0.7, "ideal_switching_field_upper_bound_MV_per_cm": 2.4, "its_components_along_the_axes_μC_per_cm2": {"c": 1.7}, "quanta_between_branches_μC_per_cm2": {"c": 16.3}, "shifts_along_the_polarisation_Å": {"Cs1": -0.04, "Cs2": 0.26, "Cs3": 0.01, "Cs4": 0.02, "As": 0.0}, "reference_band_gap_eV": 0.26, "reference_energy_above_the_crystal_meV_per_atom": 0.7, "reference_structure": {"space_group": "P-3c1", "cell": {"a": 10.666, "c": 11.105}, "sites": [["Cs", "2a", 0, 0, 0.25], ["Cs", "4d", "1/3", "2/3", 0.1642], ["Cs", "12g", 0.0455, 0.3589, 0.4149], ["As", "6f", 0.6574, 0, 0.25]]}}, "ground_state": {"method": "r²SCAN+rVV10", "program": "dft", "energy_above_hull_meV_per_atom": 0, "magnetic_order": "none"}, "notes_on_the_results": {"notes": ["So low a barrier is near the least that the calculation resolves, and heat or zero-point motion may leave the real crystal non-polar.", "The path has a gap at every point that was calculated.", "The search went on to far references, which take a large shear, or a shift of over 1.2 Å for some atom or 0.56 Å as a root mean square. Their paths' values are printed only for comparison, since a real crystal may well not switch by so long a route.", "A far one, in space group C2/m, lies 3.4 meV per atom above the crystal. Its unrelaxed path's barrier is 49.8 meV per atom, and it carries 6.5 μC/cm².", "The remaining notes are on the crystal's structure and ground state.", "In r²SCAN+rVV10, a gap as narrow as this crystal's is often half the real one, or less."]}, "run_times": {"this_property": ["r²SCAN+rVV10 relaxation, 5 runs (24 atoms): from 22 s (48 k-points, 2 steps) to 84 s (3×3×3 k-mesh, 12 steps) on 16 vCPUs (AMD EPYC), summing to 3.3 min.", "r²SCAN+rVV10 single point with band energies, 4 runs: from 12 s (12 atoms, 36 k-points, bands at 36 k-points) to 45 s (24 atoms, 3×3×3 k-mesh, bands at 50 k-points) on 16 vCPUs (AMD EPYC), summing to 93 s.", "r²SCAN+rVV10 single point with Berry-phase polarisation, 15 runs (24 atoms, 3×3×3 k-mesh): 12 to 31 s each on 16 vCPUs (AMD EPYC), summing to 5.6 min.", "r²SCAN+rVV10 single point with Berry-phase polarisation (24 atoms, 3×3×3 k-mesh): 35 s on 4 vCPUs (AMD EPYC).", "The learned potential PET-OMat, screening of polarisation-switching paths (24 atoms, 6 paths): 36 s on 4 vCPUs (Intel Xeon).", "r²SCAN+rVV10 single point (12 atoms, 96 k-points): 15 s on 16 vCPUs (AMD EPYC).", "Together these used 2.9 vCPU-hours."]}}